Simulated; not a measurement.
{"formula": "SmCrO3", "space_group": "Pnma", "property": "sound speeds, the Debye temperature, and rough estimates of the thermal conductivity", "method": {"name": "Christoffel's equation for sound, starting from the crystal as relaxed in vdW-DF3-opt2", "program": "VASP 6.6.1", "run_in": "vdW-DF3-opt2", "by_quantity": ["Debye temperature, longitudinal speed of sound, transverse speed of sound: vdW-DF3-opt2, from the elastic constants"], "in_general": "The elastic constants, from strained cells in the ground state's own method, give the speeds and the Debye temperature. Cahill's model gives the conductivity of a glass, and Slack's formula a rough one for the crystal, with no scattering calculated and the anharmonicity guessed from Poisson's ratio. In our test on 51 measured crystals, with r²SCAN's elastic constants, Slack's was typically off by a factor of 2.6, either way. The ground state's own program gives the stresses. Our own scripts fit the elastic constants to them, and apply the published formulas.", "caveats": ["Our PAW files hold the 4f electrons of Sm in the core, as those of a trivalent ion, so its 4f moments and levels are left out unless a method treats that shell by name."]}, "values": {"longitudinal_sound_speed_of_a_polycrystal_in_km/s": 6.55, "shear_sound_speed_of_a_polycrystal_in_km/s": 3.53, "Debye_mean_of_the_sound_speeds_in_km/s": 3.92, "highest_sound_speed_in_any_direction_in_km/s": 6.96, "lowest_sound_speed_in_any_direction_in_km/s": 2.75, "acoustic_impedance_of_a_polycrystal_in_MRayl": 48.6, "Debye_temperature_from_the_elastic_constants_in_K": 522, "least_lattice_thermal_conductivity_at_300_K_by_Cahill's_model_in_W/(m_K)": 1.24, "lattice_thermal_conductivity_at_300_K_by_Slack's_formula_in_W/(m_K)": 7.4}, "structure": {"cell": {"a": 5.528, "b": 7.617, "c": 5.322}, "sites": [["Sm", "4c", 0.0587, 0.25, 0.486], ["Cr", "4a", 0, 0, 0], ["O", "4c", 0.4778, 0.25, 0.5879], ["O", "8d", 0.2049, 0.5461, 0.7017]], "relaxed_in": "vdW-DF3-opt2", "starting_structure": "a calculated one from the Materials Project"}, "notes_on_the_results": {"notes": ["Sound, from the elastic constants by VASP's vdW-DF3-opt2: in a polycrystal 6.55 km/s lengthwise and 3.53 in shear, from a bulk modulus of 195 GPa, a shear modulus of 92.3 GPa and a density of 7.42 g/cm³. Its acoustic impedance is 48.6 MRayl.", "The three waves' speeds in km/s are 6.00, 3.94 and 3.79 along a; 6.96, 3.79 and 3.42 along b; 6.35, 3.94 and 3.42 along c. Over all directions they range from 2.75 to 6.96.", "Debye temperature: 522 K, from a mean speed of 3.92 km/s, which is over the single crystal's directions and weights the slowest waves most.", "Cahill's model gives 1.24 W/(m K) at 300 K for the conductivity that its lattice would have as a glass, which is roughly the least that it could have.", "Slack's formula gives 7.4 W/(m K) at 300 K, for 20 atoms in the primitive cell and a Grüneisen parameter of 1.74, which is only guessed from Poisson's ratio, 0.30. No scattering of phonons was calculated."]}, "run_times": {"this_calculation": ["The learned potential PET-OMat, finite-difference Hessian to precondition DFT's relaxation, 7 runs (20 atoms): 11 to 13 s each on 4 vCPUs (Intel Xeon), summing to 83 s.", "VASP, vdW-DF3-opt2 relaxation in a fixed cell for the elastic constants, 7 runs (20 atoms, 90 k-points, spin-polarised): from 6.1 min (2 steps) to 10 min (3 steps) on 32 vCPUs, summing to 54 min.", "Together these used 29 vCPU-hours."]}}